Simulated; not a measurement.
{"formula": "CeHf3O8", "space_group": "P-1", "property": "band gap's change with temperature", "method": {"name": "the non-adiabatic theory of Allen, Heine and Cardona, with r²SCAN's electrons and harmonic phonons from displaced atoms in a supercell", "program": "VASP 6.6.1, with our DFT code for the Born charges and the electronic permittivity; UPET 0.3.1 for the learned potentials; phonopy 4.13.0 to test the phonons; and our own scripts for the force constants, the longest polar waves and Fröhlich's estimate", "known_error": "In our tests on tetrahedral group IV, III–V and II–VI semiconductors, 12 slopes near 300 K were typically 12% off measurement, mostly too gentle, and 15 zero-point shifts 40% off (most against the values in Miglio et al., arXiv:2011.12765), mostly too large in size, but other crystals may err far more: in LiH the method missed nearly all of the gap's measured fall from 0 to 300 K."}, "notes": ["Each shift, and each change of the cell, is from the static crystal, whose atoms are at rest. A band edge's shift is positive upward in energy. The edges' wave vectors are the ground state's, and a real or warm crystal may order its valleys otherwise. Excitons, spin–orbit coupling and the phonons' anharmonicity are left out.", "The phonons were calculated in one supercell, of 96 atoms and with one wave vector for its electrons, and interpolated to a mesh of 18×14×8, with a correction for longer polar waves.", "A broadening of the levels by 20 meV leaves the polar phonons' part of the slope unsure by about 20%, and usually too steep.", "r²SCAN puts the empty f bands of Ce too low, so its conduction edge may have more f character than the real one, and shift differently.", "With Hf, spin–orbit coupling can change an edge and its shift.", "Fröhlich's binding, αħω, is what the field of the polar phonons alone would give a carrier at its band edge, and is only for comparison. Its mass is the square of the mean of √m over directions and over the edge's bands, a polar phonon's energy from the edge.", "A band edge's k is in the reciprocal vectors of the cell that is given.", "The remaining notes are on the crystal's structure and ground state.", "The gap in r²SCAN is typically 20 to 30% too narrow, by our tests."], "caution": "Some of these results are doubtful; see the notes after them.", "structure": {"cell": {"a": 5.239, "b": 5.429, "c": 10.404, "alpha": 89.47, "beta": 88.98, "gamma": 82.34}, "sites": [["Ce", "2i", 0.2369, 0.2131, 0.2633], ["Hf", "2i", 0.2225, 0.7101, 0.4822], ["Hf", "2i", 0.2289, 0.2222, 0.7698], ["Hf", "2i", 0.2333, 0.7095, 0.9865], ["O", "2i", 0.0119, 0.4838, 0.1216], ["O", "2i", 0.0455, 0.9601, 0.1212], ["O", "2i", 0.0505, 0.465, 0.6238], ["O", "2i", 0.065, 0.9808, 0.6203], ["O", "2i", 0.4281, 0.9067, 0.8629], ["O", "2i", 0.4434, 0.8539, 0.3464], ["O", "2i", 0.4483, 0.3687, 0.4094], ["O", "2i", 0.4683, 0.3985, 0.8906]], "relaxed_in": "r²SCAN", "starting_structure": "an ordered model of a disordered alloy, made by putting other elements into a structure from the Materials Project or the Crystallography Open Database and relaxing it with the learned potential PET-OMat"}, "values": {"slope_at_300_K_meV_per_K": null, "zero_point_shift_meV": null, "shift_at_300_K_meV": null, "change_from_0_to_300_K_meV": null, "band_gap_at_300_K_in_r²SCAN_eV": null, "by_vibrations_at_a_fixed_lattice": {"slope_at_300_K_meV_per_K": -0.44, "zero_point_shift_meV": -1021, "shift_at_300_K_meV": -1087}, "valence_edge_at_a_fixed_lattice": {"at": "a point near k = (0.36, −0.14, 0)", "slope_at_300_K_meV_per_K": 0.4, "zero_point_shift_meV": 252, "shift_at_300_K_meV": 321}, "conduction_edge_at_a_fixed_lattice": {"at": "a point near k = (0.44, −0.31, 0.2)", "slope_at_300_K_meV_per_K": -0.04, "zero_point_shift_meV": -768, "shift_at_300_K_meV": -766}, "frohlich_coupling": {"hole": 4.1, "electron": null}, "frohlich_binding_meV": {"hole": 287, "electron": null}, "frohlich_mass_m_e": {"hole": 3.5, "electron": null}, "mean_electronic_permittivity": 5.1, "mean_static_permittivity": 23.7, "mean_polar_phonon_meV": 70, "mean_phonon_meV": 43, "rms_displacement_along_one_axis_pm": {"O": {"0 K": 5.5, "300 K": 7.9}, "Ce": {"0 K": 2.9, "300 K": 6.0}, "Hf": {"0 K": 2.8, "300 K": 5.8}}}, "ground_state": {"method": "r²SCAN", "program": "our DFT code", "energy_above_hull_meV_per_atom": 62, "band_gap_eV": 2.39, "band_gap_with_spin_orbit_eV": 2.3, "magnetic_order": "none"}, "notes_on_the_results": {"notes": ["Relaxed again for the vibrations, in the same cell, the atoms move by up to 0.01 Å.", "The thermal expansion is left out, since in the learned potential PET-OMat, which relaxes the structure in place of DFT, the crystal's phonons, averaged over its pulls and pushes, have an imaginary mode of 40i cm⁻¹.", "It may be unstable, or turn so under a slight strain, but a potential can also invent such a mode.", "Without the expansion there are no totals, and the values at a fixed lattice aren't those of a real crystal.", "Halving that mesh moves the shifts at 0 and 300 K by 3 and 3 meV, and the slope by 0.00 meV/K.", "Another valley lies close to the valence edge, and may shift differently.", "The conduction band is flat, or curves towards the gap, in some direction, so its Fröhlich coupling isn't given, and nothing here shows whether an electron would trap itself, which this theory leaves out.", "In VASP's runs for the vibrations, the gap between the wave vectors of the ground state's edges is 2.33 eV before any shift."]}, "run_times": {"this_property": ["Our DFT code, r²SCAN single point (24 atoms, 50 k-points): 14 s on 16 vCPUs (AMD EPYC).", "Our DFT code, r²SCAN DFPT permittivity and Born charges with their ground state (24 atoms, 50 k-points, 72-point k-mesh for the field's response in a reduced basis): 4.8 min on 16 vCPUs (AMD EPYC).", "The learned potential PET-OMat, relaxation, and quasi-harmonic phonons in supercells (24-atom unit cell): 2.9 min on 16 vCPUs (Intel Xeon).", "Our DFT code, r²SCAN single point with band energies, 3 runs (24 atoms, 40 k-points, bands at 7 k-points): 12 to 15 s each on 16 vCPUs (AMD EPYC), summing to 40 s.", "Our DFT code, r²SCAN single point with band energies (24 atoms, 40 k-points, bands at 1 k-point): 17 s on 4 vCPUs (AMD EPYC)."]}}